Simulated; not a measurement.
{"formula": "RbMoF6", "space_group": "Immm", "property": "orbital make-up of the electronic states", "method": {"name": "r²SCAN+U (U = 2.7 eV on Mo), with Löwdin's projections of the states", "program": "our DFT code", "known_error": "In our tests on eleven compounds of Cr to Ni, VASP's U, which acts on other orbitals than our DFT code's, gave the d states 1 to 9 points more of the valence edge, in one made the lowest empty state another band's, and moved the d states' centre up by up to 0.4 eV and the anion's p down by up to 0.6 in the five where those were compared, while another choice of orbitals often changes a share by 10 to 60% of itself."}, "notes": ["Our DFT code projects the states on free atoms' orbitals, made orthogonal by Löwdin's method, and our own script averages over energy, so counts and shares are approximate.", "A shell's centre is the mean energy of the middle 80% of its filled states, over all its element's atoms, and its marks are the means around their 10% and 90% points. Its count includes its share of the bonds, so a formally empty shell has one too.", "What a shell has below the lowest energy that is counted, as in the 2s bands of N, O and F, is left out, so its count can be short.", "Energies are from the valence-band top, and states are counted down to −12 eV, or −17 for Rb 4p. A shell may have gaps between its marks, so its centre is a mean and needn't be a level. Weight in a distant band can pull a mark far out, and the centre too.", "The U lowers the filled states of the shell that it acts on and raises the empty ones, so these figures depend on its size.", "The shares of the highest filled and the lowest empty state are means over any states that are degenerate with them. Those within 0.3 eV can differ, since a flatter band nearby can outweigh that state.", "The rest of the states lies in shells that aren't named, such as most elements' outer s, or in no orbital, as between the atoms. Most metals' empty p shells aren't projected on, so their neighbours' counts and shares take in part of that weight.", "These states are calculated without spin–orbit coupling, which would split Rb 4p.", "The remaining notes are on the crystal's structure and ground state.", "The gap in r²SCAN+U may be too narrow, but a U on Mo or W can also open a gap in a crystal that is really a metal.", "r²SCAN+U can choose the wrong magnetic order, or give one to a crystal that really has none.", "A U can give moments to a compound with one d electron that really has none, as it does the metal SrVO₃, and VO₂, whose ions really pair.", "With a U, an order of the d orbitals can distort a crystal far more than it really does."], "caution": "The crystal's structure or ground state is in some doubt; see the notes after the results.", "structure": {"cell": {"a": 6.537, "b": 6.775, "c": 9.372}, "sites": [["Rb", "2a", 0, 0, 0], ["Mo", "2c", 0.5, 0.5, 0], ["F", "4i", 0, 0, 0.2964], ["F", "8n", 0.3016, 0.299, 0]], "relaxed_in": "r²SCAN+U (U = 2.7 eV on Mo)", "starting_structure": "a guess, made by putting other elements into another crystal's structure, and relaxing or resizing it with learned potentials"}, "values": {"filled_shells": {"Rb 4p": {"electrons_per_atom": 6.0, "centre_eV": -8.89, "lower_mark_eV": -9.0, "upper_mark_eV": -8.4}, "Mo 4d": {"electrons_per_atom": 3.1, "centre_eV": -5.45, "lower_mark_eV": -6.7, "upper_mark_eV": -0.3}, "F 2p": {"electrons_per_atom": 5.5, "centre_eV": -4.26, "lower_mark_eV": -6.2, "upper_mark_eV": -3.2}}, "shares_within_0.3_eV_of_the_valence_band_top_percent": {"Mo 4d": 52, "F 2p": 45, "the rest": 4}, "shares_within_0.3_eV_of_the_conduction_band_bottom_percent": {"Mo 4d": 67, "F 2p": 28, "the rest": 6}, "shares_of_the_highest_filled_state_percent": {"Mo 4d": 52, "F 2p": 45, "the rest": 3}, "shares_of_the_lowest_empty_state_percent": {"Mo 4d": 64, "F 2p": 27, "the rest": 8}, "other_spins_edge_below_the_valence_band_top_eV": 2.99, "other_spins_edge_above_the_conduction_band_bottom_eV": 0.53, "top_and_bottom_have_opposite_spins": false}, "ground_state": {"method": "r²SCAN+U", "program": "our DFT code", "energy_above_hull_meV_per_atom": 33, "magnetic_order": "ferromagnetic", "kind_of_order_is_decided_in_this_method": false}, "notes_on_the_results": {"notes": ["The highest energy at which Rb 4p holds most of the states is −8.83 eV, and the next band begins 1.85 eV above that.", "The remaining notes are on the crystal's structure and ground state.", "The crystal's relaxation began in space group Fm-3m with 8 atoms in the primitive cell, and didn't keep that symmetry.", "The crystal lies 33 meV per atom above another structure of this formula, one built by analogy with a form of RbCrF₆, in space group P-1.", "The magnetic order is undecided, since the lowest states are too close to rank with confidence.", "The electrons with a U may settle in several states, and this is the lowest that a search found in this cell."]}, "run_times": {"this_property": ["Our DFT code, r²SCAN+U single point with density of states (8 atoms, 5×5×5 k-mesh, 11×11×11 k-mesh for the density of states, spin-polarised): 34 s on 16 vCPUs (Intel Xeon)."]}}